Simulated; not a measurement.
{"formula": "Na2SrGeS4", "space_group": "R3c", "property": "relaxed structure and formation energy", "method": {"name": "r²SCAN", "program": "dft", "known_error": "On compounds other than oxides and halides in our tests, it missed measured formation enthalpies by 0.06 eV per atom and volumes by 1.6% on average. Its competing phases and elements may have used any of our builds. Put on one zero, their energies agreed within 0.13 meV per atom in nine of ten, but about one magnetic run in fifty ended in another state."}, "notes": ["The hull is built from a list of measured and predicted phases of these elements, in the same method. Most of those were relaxed by a learned potential and then loosely by DFT, which in a few left the potential's cell as it was.", "A label such as Na1 counts that element's sites, in the structure's order.", "Our list of phases has no other structure of this formula, so none was compared.", "The gap in r²SCAN is typically 20 to 30% too narrow, by our tests."], "structure": {"cell": {"a": 23.673, "c": 6.948}, "sites": [["Na", "18b", 0.0064, 0.4648, 0], ["Na", "18b", 0.0673, 0.358, 0.8134], ["Sr", "18b", 0.145, 0.0103, 0.2739], ["Ge", "18b", -0.0003, 0.191, 0.7778], ["S", "18b", 0.002, 0.2532, 0.5322], ["S", "18b", 0.0082, 0.1064, 0.6821], ["S", "18b", 0.0741, 0.2534, 0.9915], ["S", "18b", 0.1852, 0.4258, 0.6112]], "relaxed_in": "r²SCAN", "before_relaxation": {"source": "a measured one from the Crystallography Open Database", "space_group": "R3c", "cell": {"a": 23.543, "c": 6.946}, "sites": [["Na", "18b", 0.0043, 0.465, 0], ["Na", "18b", 0.0636, 0.3544, 0.8247], ["Sr", "18b", 0.1475, 0.0087, 0.2852], ["Ge", "18b", 0.0008, 0.1892, 0.7867], ["S", "18b", 0.0023, 0.2504, 0.5418], ["S", "18b", 0.0067, 0.1022, 0.6912], ["S", "18b", 0.0779, 0.2486, 0.9951], ["S", "18b", 0.1849, 0.4273, 0.6203]]}}, "values": {"formation_energy_eV_per_atom": -1.385, "energy_above_hull_meV_per_atom": 0, "cohesive_energy_eV_per_atom": 3.84, "band_gap_eV": 3.18, "gap_is_direct": true, "least_direct_gap_eV": 3.18, "density_g_per_cm3": 2.96, "volume_Å3_per_atom": 23.42, "magnetic_order": "none", "dimensions_of_bonding": 3, "is_polar": true, "nearest_neighbours_Å": {"Ge–S": 2.21, "Na–S": 2.8, "Sr–S": 3.0}, "neighbours": {"Na1": "6 S at 2.81 to 2.99 Å [NaS₆ octahedron, angles 78 to 99°]", "Na2": "6 S at 2.80 to 3.29 Å", "Sr": "7 S at 3.00 to 3.22 Å", "Ge": "4 S (2 at 2.21, 1 at 2.22 and 1 at 2.24 Å) [GeS₄ tetrahedron, angles 103 to 114°]", "S1": "1 Ge at 2.24 Å, 5 Na at 2.89 to 3.29 Å and 1 Sr at 3.22 Å", "S2": "1 Ge at 2.21 Å and 3 Sr (1 at 3.00, 1 at 3.03 and 1 at 3.05 Å)", "S3": "1 Ge at 2.21 Å, 4 Na at 2.83 to 3.12 Å and 1 Sr at 3.18 Å", "S4": "1 Ge at 2.22 Å, 3 Na (1 at 2.80, 1 at 2.81 and 1 at 2.99 Å) and 2 Sr at 3.13 Å"}, "shortest_distances_of_other_pairs_Å": {"Na–Na": 3.35, "Na–Ge": 3.42, "Sr–Ge": 3.66, "Na–Sr": 3.66}, "lowest_mixture_of_other_formulas": [{"formula": "Na6Ge2S7", "space_group": "C2/c", "share_of_atoms": 0.625, "formation_energy_eV_per_atom": -1.096, "structure_is_from": "the Materials Project"}, {"formula": "Sr2GeS4", "space_group": "P2_1/m", "share_of_atoms": 0.292, "formation_energy_eV_per_atom": -1.635, "structure_is_from": "the Materials Project"}, {"formula": "SrS", "space_group": "Fm-3m", "share_of_atoms": 0.083, "formation_energy_eV_per_atom": -2.464, "structure_is_from": "the Materials Project"}], "energy_above_that_mixture_meV_per_atom": -19}, "measured": ["Measured at an unlisted temperature: a = 23.543 Å and c = 6.946 Å (Wu et al., Chemical Science, 2019; COD 1550650). The relaxed volume is 1.1% larger. In the measured cell, the relaxed fractional coordinates put every atom within 0.18 Å of its measured place.", "The measured optical gap is 3.8 eV, at an unstated temperature, from the absorption edge, taken here to be of the form with space group R3c (Wu et al., 2019).", "Measured: density 2.998 g/cm³ (trigonal, calculated from X-ray cell).", "Measured: density 2.998 g/cm³ (trigonal, calculated from lattice parameters).", "Measured: volume 23.15 Å³/atom (296 K, diffraction)."], "notes_on_the_results": {"notes": ["DFT reaches this structure both by itself and after a learned potential has taken the relaxation's first steps. No distortion of lower symmetry was looked for, except any that an order of spins or orbitals brings, so the crystal may be unstable against one.", "Through its 6 S, Na1 shares a face with 1 Na, edges with 6 Na, 3 Sr and 1 Ge, and corners with 3 Na (Na–S–Na 143 to 161°), 2 Sr and 4 Ge. Through its 6 S, Na2 shares faces with 3 Na and 1 Sr, edges with 4 Na and 2 Ge, and corners with 3 Na (Na–S–Na 126 to 143°), 4 Sr and 2 Ge. Through its 7 S, Sr shares a face with 1 Na, edges with 3 Na, 2 Sr and 3 Ge, and corners with 6 Na, 4 Sr and 1 Ge. Through its 4 S, Ge shares edges with 3 Na and 3 Sr, and corners with 6 Na and 1 Sr.", "The formation energy is relative to bcc Na, fcc Sr (ferromagnetic in r²SCAN, unlike the real metal; the moments lower that metal by about 8 meV per Sr atom), diamond Ge and orthorhombic S₈.", "The relaxed crystal is itself among the listed phases, and the Materials Project or the COD lists a sample in its space group.", "No moments survive from a start with parallel spins.", "The band gap is direct, at Γ."]}, "run_times": {"relaxation_and_ground_state": ["The learned potential PET-MAD, first guess at the structure, which DFT may not use (48 atoms): 16 s on 4 vCPUs (Intel Xeon).", "r²SCAN single point, 3 runs (48 atoms): from 26 s (8 k-points, spin-polarised) to 37 s (54 k-points) on 16 vCPUs (AMD EPYC), summing to 90 s.", "r²SCAN relaxation, 2 runs (48 atoms, 5 steps): 48 s (7 k-points) and 55 s (8 k-points) on 16 vCPUs (Intel Xeon).", "r²SCAN single point with band energies, 2 runs (48 atoms, 8 k-points): 22 s (bands at 3 k-points) and 3.0 min (bands at 26 k-points) on 16 vCPUs.", "Together these used 1.8 vCPU-hours."]}}